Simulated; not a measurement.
{"formula": "Y4BiSbSe2", "space_group": "P2/m", "property": "orbital make-up of the electronic states", "method": {"name": "r²SCAN+rVV10, with Löwdin's projections of the states", "program": "our DFT code", "known_error": "In our tests on 61 crystals, our DFT code and VASP agreed within 0.05 eV on a centre and 1 point on a share nine times in ten, but another choice of orbitals often changes a share by 10 to 60% of itself, and typically moves a centre by 0.1 eV, or by 0.3 for an early metal's d and 0.7 for a metal's p."}, "notes": ["Our DFT code projects the states on free atoms' orbitals, made orthogonal by Löwdin's method, and our own script averages over energy, so counts and shares are approximate.", "A shell's centre is the mean energy of the middle 80% of its filled states, over all its element's atoms, and its marks are the means around their 10% and 90% points. Its count includes its share of the bonds, so a formally empty shell has one too.", "Energies are from the Fermi level, and states are counted down to −17 eV. A shell may have gaps between its marks, so its centre is a mean and needn't be a level. Weight in a distant band can pull a mark far out, and the centre too.", "Densities of states are of both spins, and are converged to about 5%, except beside narrow peaks and in dips. Those at the Fermi level are averaged over about 0.1 eV, so beside a steep edge they take in its tail.", "The rest of the states lies in shells that aren't named, such as most elements' outer s, or in no orbital, as between the atoms. Most metals' empty p shells aren't projected on, so their neighbours' counts and shares take in part of that weight.", "The d shell of Y is wide enough to take in part of the neighbours' states, so its weight in the filled states and at the Fermi level can be too high.", "These states are calculated without spin–orbit coupling, which would split Bi 6p, Sb 5p and Se 4p."], "values": {"filled_shells": {"Y 4d": {"electrons_per_atom": 2.1, "centre_eV": null, "lower_mark_eV": null, "upper_mark_eV": -0.4}, "Bi 6s": {"electrons_per_atom": 1.6, "centre_eV": -11.48, "lower_mark_eV": -11.7, "upper_mark_eV": -10.8}, "Bi 6p": {"electrons_per_atom": 3.8, "centre_eV": -2.8, "lower_mark_eV": -4.4, "upper_mark_eV": -1.7}, "Sb 5s": {"electrons_per_atom": 1.5, "centre_eV": -9.92, "lower_mark_eV": -10.1, "upper_mark_eV": -9.1}, "Sb 5p": {"electrons_per_atom": 3.9, "centre_eV": -2.98, "lower_mark_eV": -4.4, "upper_mark_eV": -1.9}, "Se 4p": {"electrons_per_atom": 4.6, "centre_eV": -5.09, "lower_mark_eV": -5.9, "upper_mark_eV": -3.8}}, "states_at_the_fermi_level_per_eV_per_atom": 0.38, "mean_states_per_eV_per_atom_in_ranges_from_the_fermi_level": {"−1.5 to 0 eV": 0.19, "−0.3 to 0 eV": 0.36, "0 to 0.3 eV": 0.38, "0 to 1.5 eV": 0.59}, "shares_at_the_fermi_level_percent": {"Y 4d": 81, "Bi 6p": 4, "Se 4p": 4, "Sb 5p": 3, "the rest": 8}, "states_at_the_fermi_level_per_eV_per_atom_of_its_element": {"Y 4d": 0.62, "Bi 6s": 0.003, "Bi 6p": 0.13, "Sb 5s": 0.005, "Sb 5p": 0.11, "Se 4p": 0.059}}, "structure": {"cell": {"a": 7.322, "b": 4.243, "c": 7.353, "beta": 109.54}, "sites": [["Y", "2m", 0.2626, 0, 0.75], ["Y", "2n", 0.2658, 0.5, 0.2594], ["Bi", "1a", 0, 0, 0], ["Sb", "1f", 0, 0.5, 0.5], ["Se", "1e", 0.5, 0.5, 0], ["Se", "1g", 0.5, 0, 0.5]], "relaxed_in": "r²SCAN+rVV10", "starting_structure": "a calculated one from the Alexandria database"}, "ground_state": {"method": "r²SCAN+rVV10", "program": "our DFT code", "energy_above_hull_meV_per_atom": 16, "magnetic_order": "none"}, "notes_on_the_results": {"notes": ["Part of Y 4d lies far down, among the s bands, which pull its lower mark down to −9.2 eV, and can pull its centre too, which comes out at −3.37 eV, so neither is given as a value.", "Within 1.5 eV of the Fermi level the density of states, per eV and atom and averaged over about 0.1 eV, is highest (0.88) at +1.30 eV. Within 1.5 eV of the Fermi level it is lowest (0.085) at −1.15 eV."]}, "run_times": {"this_property": ["Our DFT code, r²SCAN+rVV10 single point with density of states (8 atoms, 225 k-points, 1,600-point k-mesh for the density of states): 41 s on 16 vCPUs (AMD EPYC)."]}}